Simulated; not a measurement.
{"series": "Core levels after adsorption of MeSH on metals with adsorbed O", "what_changes": "the metal, with its usual cover of O", "about": "These values are gathered from the members' own records, and the series may have further members that aren't given here. A pair of members is compared in the methods that have both. The methods disagree on it if two put it in opposite orders, each by more than any stated margin, and it's otherwise too close to tell if one is within that margin. Signs are counted likewise. A percentage is null where the mean size is within the margin. Agreement between methods doesn't show that they're right.", "quantities": [{"quantity": "S 2p3/2 binding energy from the Fermi level, in eV", "methods_and_checks": ["Plane-wave PAW DFT in VASP 6.6.1, as the difference of total energies with and without a core hole, corrected on a surface for the hole's periodic images. Each functional takes the same structure, which r²SCAN+rVV10 in our DFT code relaxed, mostly from a learned potential's proposal. Each element's binding energies are tied to one measured line, so the functionals' agreement on their size shows little, and it's their changes between members that test them. The runs have a frozen core, and on our test molecules r²SCAN's 2p shifts of Al, Si, P and S were on average 6 to 7% larger than all-electron PySCF's, by up to 0.6 eV, and some metals' were off by as large a share or more. A small shift whose initial- and final-state parts nearly cancel can be off by a larger one. A member with unlike atoms of an element gives the sort that its note names. Unless the quantity names an element, that atom can be of another element from one member to the next, as the one that binds comes first. Outside metals each face has its own zero, its vacuum level, so a change of binding energy between faces includes that of their potentials, and spectra wouldn't show it as it stands. Members can differ in their site and coverage, and their own records have the known errors."], "members": [{"member": "Mo(110), with half a layer of O in threefold hollows (2×1)", "note": "2p3/2 of S in MeSH, bonded to H and C, and to Mo of the surface; its sort is unchecked against measurements", "r²SCAN": 163.8, "RPBE": 163.79, "PBEsol": 163.75}, {"member": "Ru(0001), with a quarter layer of O in hcp hollows (2×2)", "note": "2p3/2 of S in MeSH, bonded to H and C, and to Ru of the surface; its sort is unchecked against measurements", "r²SCAN": 163.44, "RPBE": 163.45, "PBEsol": 163.41}, {"member": "Ir(111), with a quarter layer of O in fcc hollows (2×2)", "note": "2p3/2 of S in MeSH, bonded to H and C, and to Ir of the surface; its sort is unchecked against measurements", "r²SCAN": 163.62, "RPBE": 163.65, "PBEsol": 163.61}], "agreement": {"margin": 0.1, "all methods": {"on_each_member's_sign": {"agree": 3, "disagree": 0}, "on_each_pair's_order": {"agree": 3, "disagree": 0}}, "RPBE against r²SCAN": {"on_each_member's_sign": {"agree": 3, "disagree": 0}, "on_each_pair's_order": {"agree": 3, "disagree": 0}, "mean_difference": 0.01, "mean_absolute_difference_as_percent_of_the_mean_size": 0.0, "mean_absolute_difference_in_changes_between_members_as_percent_of_their_mean_size": 11.1}, "PBEsol against r²SCAN": {"on_each_member's_sign": {"agree": 3, "disagree": 0}, "on_each_pair's_order": {"agree": 3, "disagree": 0}, "mean_difference": -0.03, "mean_absolute_difference_as_percent_of_the_mean_size": 0.0, "mean_absolute_difference_in_changes_between_members_as_percent_of_their_mean_size": 11.1}}}, {"quantity": "shift from free MeSH's S bonded to H and C, in eV", "methods_and_checks": ["Plane-wave PAW DFT in VASP 6.6.1, as the difference of total energies with and without a core hole, corrected on a surface for the hole's periodic images. Each functional takes the same structure, which r²SCAN+rVV10 in our DFT code relaxed, mostly from a learned potential's proposal. Each element's binding energies are tied to one measured line, so the functionals' agreement on their size shows little, and it's their changes between members that test them. The runs have a frozen core, and on our test molecules r²SCAN's 2p shifts of Al, Si, P and S were on average 6 to 7% larger than all-electron PySCF's, by up to 0.6 eV, and some metals' were off by as large a share or more. A small shift whose initial- and final-state parts nearly cancel can be off by a larger one. A member with unlike atoms of an element gives the sort that its note names. Unless the quantity names an element, that atom can be of another element from one member to the next, as the one that binds comes first. Outside metals each face has its own zero, its vacuum level, so a change of binding energy between faces includes that of their potentials, and spectra wouldn't show it as it stands. Members can differ in their site and coverage, and their own records have the known errors."], "members": [{"member": "Mo(110), with half a layer of O in threefold hollows (2×1)", "note": "2p3/2 of S in MeSH, bonded to H and C, and to Mo of the surface; counted from free MeSH's S bonded to H and C; its sort is unchecked against measurements", "r²SCAN": -0.57, "RPBE": -0.76, "PBEsol": -0.6}, {"member": "Ru(0001), with a quarter layer of O in hcp hollows (2×2)", "note": "2p3/2 of S in MeSH, bonded to H and C, and to Ru of the surface; counted from free MeSH's S bonded to H and C; its sort is unchecked against measurements", "r²SCAN": -0.81, "RPBE": -0.98, "PBEsol": -0.79}, {"member": "Ir(111), with a quarter layer of O in fcc hollows (2×2)", "note": "2p3/2 of S in MeSH, bonded to H and C, and to Ir of the surface; counted from free MeSH's S bonded to H and C; its sort is unchecked against measurements", "r²SCAN": -0.13, "RPBE": -0.33, "PBEsol": -0.16}], "agreement": {"margin": 0.1, "all methods": {"on_each_member's_sign": {"agree": 3, "disagree": 0}, "on_each_pair's_order": {"agree": 3, "disagree": 0}}, "RPBE against r²SCAN": {"on_each_member's_sign": {"agree": 3, "disagree": 0}, "on_each_pair's_order": {"agree": 3, "disagree": 0}, "mean_difference": -0.187, "mean_absolute_difference_as_percent_of_the_mean_size": 37.1, "mean_absolute_difference_in_changes_between_members_as_percent_of_their_mean_size": 4.4}, "PBEsol against r²SCAN": {"on_each_member's_sign": {"agree": 3, "disagree": 0}, "on_each_pair's_order": {"agree": 3, "disagree": 0}, "mean_difference": -0.0133, "mean_absolute_difference_as_percent_of_the_mean_size": 5.3, "mean_absolute_difference_in_changes_between_members_as_percent_of_their_mean_size": 7.4}}}, {"quantity": "C 1s binding energy from the Fermi level, in eV", "methods_and_checks": ["Plane-wave PAW DFT in VASP 6.6.1, as the difference of total energies with and without a core hole, corrected on a surface for the hole's periodic images. Each functional takes the same structure, which r²SCAN+rVV10 in our DFT code relaxed, mostly from a learned potential's proposal. Each element's binding energies are tied to one measured line, so the functionals' agreement on their size shows little, and it's their changes between members that test them. The runs have a frozen core, and on our test molecules r²SCAN's 2p shifts of Al, Si, P and S were on average 6 to 7% larger than all-electron PySCF's, by up to 0.6 eV, and some metals' were off by as large a share or more. A small shift whose initial- and final-state parts nearly cancel can be off by a larger one. A member with unlike atoms of an element gives the sort that its note names. Unless the quantity names an element, that atom can be of another element from one member to the next, as the one that binds comes first. Outside metals each face has its own zero, its vacuum level, so a change of binding energy between faces includes that of their potentials, and spectra wouldn't show it as it stands. Members can differ in their site and coverage, and their own records have the known errors."], "members": [{"member": "Mo(110), with half a layer of O in threefold hollows (2×1)", "note": "1s of C in MeSH, bonded to 3 H and S; its sort is unchecked against measurements", "r²SCAN": 285.22, "RPBE": 285.2, "PBEsol": 285.15}, {"member": "Ru(0001), with a quarter layer of O in hcp hollows (2×2)", "note": "1s of C in MeSH, bonded to 3 H and S; its sort is unchecked against measurements", "r²SCAN": 284.84, "RPBE": 284.84, "PBEsol": 284.76}, {"member": "Ir(111), with a quarter layer of O in fcc hollows (2×2)", "note": "1s of C in MeSH, bonded to 3 H and S; its sort is unchecked against measurements", "r²SCAN": 284.75, "RPBE": 284.79, "PBEsol": 284.73}], "agreement": {"margin": 0.1, "all methods": {"on_each_member's_sign": {"agree": 3, "disagree": 0}, "on_each_pair's_order": {"agree": 2, "disagree": 0, "too_close_to_tell": 1}}, "RPBE against r²SCAN": {"on_each_member's_sign": {"agree": 3, "disagree": 0}, "on_each_pair's_order": {"agree": 2, "disagree": 0, "too_close_to_tell": 1}, "mean_difference": 0.00667, "mean_absolute_difference_as_percent_of_the_mean_size": 0.0, "mean_absolute_difference_in_changes_between_members_as_percent_of_their_mean_size": 12.8}, "PBEsol against r²SCAN": {"on_each_member's_sign": {"agree": 3, "disagree": 0}, "on_each_pair's_order": {"agree": 2, "disagree": 0, "too_close_to_tell": 1}, "mean_difference": -0.0567, "mean_absolute_difference_as_percent_of_the_mean_size": 0.0, "mean_absolute_difference_in_changes_between_members_as_percent_of_their_mean_size": 12.8}}}, {"quantity": "shift from free MeSH's C bonded to 3 H and S, in eV", "methods_and_checks": ["Plane-wave PAW DFT in VASP 6.6.1, as the difference of total energies with and without a core hole, corrected on a surface for the hole's periodic images. Each functional takes the same structure, which r²SCAN+rVV10 in our DFT code relaxed, mostly from a learned potential's proposal. Each element's binding energies are tied to one measured line, so the functionals' agreement on their size shows little, and it's their changes between members that test them. The runs have a frozen core, and on our test molecules r²SCAN's 2p shifts of Al, Si, P and S were on average 6 to 7% larger than all-electron PySCF's, by up to 0.6 eV, and some metals' were off by as large a share or more. A small shift whose initial- and final-state parts nearly cancel can be off by a larger one. A member with unlike atoms of an element gives the sort that its note names. Unless the quantity names an element, that atom can be of another element from one member to the next, as the one that binds comes first. Outside metals each face has its own zero, its vacuum level, so a change of binding energy between faces includes that of their potentials, and spectra wouldn't show it as it stands. Members can differ in their site and coverage, and their own records have the known errors."], "members": [{"member": "Mo(110), with half a layer of O in threefold hollows (2×1)", "note": "1s of C in MeSH, bonded to 3 H and S; counted from free MeSH's C bonded to 3 H and S; its sort is unchecked against measurements", "r²SCAN": -1.29, "RPBE": -1.44, "PBEsol": -1.3}, {"member": "Ru(0001), with a quarter layer of O in hcp hollows (2×2)", "note": "1s of C in MeSH, bonded to 3 H and S; counted from free MeSH's C bonded to 3 H and S; its sort is unchecked against measurements", "r²SCAN": -1.56, "RPBE": -1.68, "PBEsol": -1.55}, {"member": "Ir(111), with a quarter layer of O in fcc hollows (2×2)", "note": "1s of C in MeSH, bonded to 3 H and S; counted from free MeSH's C bonded to 3 H and S; its sort is unchecked against measurements", "r²SCAN": -1.14, "RPBE": -1.28, "PBEsol": -1.14}], "agreement": {"margin": 0.1, "all methods": {"on_each_member's_sign": {"agree": 3, "disagree": 0}, "on_each_pair's_order": {"agree": 3, "disagree": 0}}, "RPBE against r²SCAN": {"on_each_member's_sign": {"agree": 3, "disagree": 0}, "on_each_pair's_order": {"agree": 3, "disagree": 0}, "mean_difference": -0.137, "mean_absolute_difference_as_percent_of_the_mean_size": 10.3, "mean_absolute_difference_in_changes_between_members_as_percent_of_their_mean_size": 7.1}, "PBEsol against r²SCAN": {"on_each_member's_sign": {"agree": 3, "disagree": 0}, "on_each_pair's_order": {"agree": 3, "disagree": 0}, "mean_difference": 0.0, "mean_absolute_difference_as_percent_of_the_mean_size": 0.5, "mean_absolute_difference_in_changes_between_members_as_percent_of_their_mean_size": 4.8}}}, {"quantity": "shift from the substrate's own line, of a surface atom that the species has changed, in eV", "methods_and_checks": ["Plane-wave PAW DFT in VASP 6.6.1, as the difference of total energies with and without a core hole, corrected on a surface for the hole's periodic images. Each functional takes the same structure, which r²SCAN+rVV10 in our DFT code relaxed, mostly from a learned potential's proposal. Each element's binding energies are tied to one measured line, so the functionals' agreement on their size shows little, and it's their changes between members that test them. The runs have a frozen core, and on our test molecules r²SCAN's 2p shifts of Al, Si, P and S were on average 6 to 7% larger than all-electron PySCF's, by up to 0.6 eV, and some metals' were off by as large a share or more. A small shift whose initial- and final-state parts nearly cancel can be off by a larger one. A member with unlike atoms of an element gives the sort that its note names. Unless the quantity names an element, that atom can be of another element from one member to the next, as the one that binds comes first. Outside metals each face has its own zero, its vacuum level, so a change of binding energy between faces includes that of their potentials, and spectra wouldn't show it as it stands. Members can differ in their site and coverage, and their own records have the known errors."], "members": [{"member": "Mo(110), with half a layer of O in threefold hollows (2×1)", "note": "3d5/2 of surface Mo bonded to O and 10 Mo, and to S of the species; its sort is unchecked against measurements", "r²SCAN": 0.19, "RPBE": 0.15, "PBEsol": 0.15}, {"member": "Ru(0001), with a quarter layer of O in hcp hollows (2×2)", "note": "3d5/2 of surface Ru bonded to 9 Ru, and to S of the species; its sort is unchecked against measurements", "r²SCAN": -0.34, "RPBE": -0.31, "PBEsol": -0.3}, {"member": "Ir(111), with a quarter layer of O in fcc hollows (2×2)", "note": "4f7/2 of surface Ir bonded to 9 Ir, and to S of the species; its sort is unchecked against measurements", "r²SCAN": -0.29, "RPBE": -0.29, "PBEsol": -0.29}], "agreement": {"margin": 0.1, "all methods": {"on_each_member's_sign": {"agree": 3, "disagree": 0}, "on_each_pair's_order": {"agree": 2, "disagree": 0, "too_close_to_tell": 1}}, "RPBE against r²SCAN": {"on_each_member's_sign": {"agree": 3, "disagree": 0}, "on_each_pair's_order": {"agree": 2, "disagree": 0, "too_close_to_tell": 1}, "mean_difference": -0.00333, "mean_absolute_difference_as_percent_of_the_mean_size": 8.5, "mean_absolute_difference_in_changes_between_members_as_percent_of_their_mean_size": 13.2}, "PBEsol against r²SCAN": {"on_each_member's_sign": {"agree": 3, "disagree": 0}, "on_each_pair's_order": {"agree": 2, "disagree": 0, "too_close_to_tell": 1}, "mean_difference": 0.0, "mean_absolute_difference_as_percent_of_the_mean_size": 9.8, "mean_absolute_difference_in_changes_between_members_as_percent_of_their_mean_size": 15.1}}}]}